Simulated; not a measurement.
{"formula": "BiTiNbO6", "space_group": "P1", "property": "large polarons", "method": {"name": "r²SCAN, by Fröhlich's model and Feynman's solution of it, from the band masses, the Born charges and the vibrations at Γ", "program": "dft", "known_error": "In our tests on six simple semiconductors and halides, the electrons' coupling lay within 20% of the value that follows from measurements in five (listed by Devreese, arXiv:cond-mat/0004497) and was half of it in CuCl (whose measured phonon we took from memory), and holes, edges of d or f bands and compounds of Pb, Bi or Po weren't tested."}, "notes": ["Spin–orbit coupling is left out. Where an edge is made of the levels of Bi, other than s levels, it can change that carrier's mass severalfold, and the other values change with the mass.", "Masses are in electron masses, at the polar phonons' energy from each band edge, and α is the Fröhlich coupling. The model leaves out short-range forces, which can trap a carrier whatever its α.", "Here k is in the reciprocal vectors of the cell that is given.", "The remaining notes are on the crystal's structure and ground state.", "With spin–orbit coupling a gap in r²SCAN is usually too narrow, so it needn't be nearer the real one than the gap without."], "caution": "Some of these results are doubtful; see the notes after them.", "structure": {"cell": {"a": 5.286, "b": 6.944, "c": 7.569, "alpha": 67.96, "beta": 69.97, "gamma": 81.75}, "sites": [["Bi", "1a", 0, 0, 0], ["Bi", "1a", 0.4645, 0.9902, 0.5027], ["Ti", "1a", 0.0103, 0.3565, 0.2367], ["Ti", "1a", 0.5243, 0.3655, 0.7208], ["Nb", "1a", 0.4336, 0.5996, 0.2819], ["Nb", "1a", 0.9295, 0.5887, 0.7968], ["O", "1a", 0.0111, 0.849, 0.7804], ["O", "1a", 0.1565, 0.6586, 0.1667], ["O", "1a", 0.1975, 0.3765, 0.9472], ["O", "1a", 0.2458, 0.5778, 0.5661], ["O", "1a", 0.2853, 0.2934, 0.3489], ["O", "1a", 0.4188, 0.1124, 0.739], ["O", "1a", 0.5664, 0.8641, 0.188], ["O", "1a", 0.6477, 0.6586, 0.6898], ["O", "1a", 0.7082, 0.4281, 0.4384], ["O", "1a", 0.7355, 0.5167, 0.0835], ["O", "1a", 0.7966, 0.2865, 0.8293], ["O", "1a", 0.8782, 0.0978, 0.3176]], "relaxed_in": "r²SCAN", "starting_structure": "a calculated one from the Materials Project"}, "values": {"electron_frohlich_coupling": null, "electron_polaron_binding_meV": null, "electron_polaron_mass_m_e": null, "hole_frohlich_coupling": null, "hole_polaron_binding_meV": null, "hole_polaron_mass_m_e": null, "mean_longitudinal_polar_phonon_meV": 71}, "ground_state": {"method": "r²SCAN", "program": "dft", "energy_above_hull_meV_per_atom": 10, "magnetic_order": "none"}, "notes_on_the_results": {"notes": ["ε∞ is 5.48 and ε₀ is 37.6, and 1/ε∞ − 1/ε₀, as a mean over directions, is 0.155. The longitudinal polar modes that screen most lie between 32 and 102 meV. One mean stands for them only roughly.", "Electrons, at Γ: the conductivity mass is 1.8, and α uses ⟨√m⟩² = 2.4. Summed over the polar modes, α is 3.41, and with a mean phonon of 71 meV the length √(ħ/2mω) is 4.8 Å. The polaron is bound by 253 meV, and its mass is 5.5. With the band's anisotropy, the coupling is taken to add to the polaron's mass as α = 4.41 would in a round band. By direction and band, the masses run from about 0.98 to 15 or more, so one mass stands for them only roughly. So heavy a carrier, with so short a length, may really be a small polaron, which this model doesn't describe. None of these numbers for the electrons counts as a value, since in r²SCAN another valley at the zone-boundary point k = (0.5, 0, 0.5), or a flat stretch of the band, lies within 0.05 eV of their edge, and the model leaves that out.", "Holes, at a point near k = (0.14, 0.29, 0.46): the conductivity mass is 1.7, and α uses ⟨√m⟩² = 2.0. Summed over the polar modes, α is 3.12, and with a mean phonon of 72 meV the length √(ħ/2mω) is 5.2 Å. The polaron is bound by 234 meV, and its mass is 3.9. With the band's anisotropy, the coupling is taken to add to the polaron's mass as α = 3.76 would in a round band. By direction and band, the masses run from about 0.86 to 4.7 or more, so one mass stands for them only roughly. So heavy a carrier, with so short a length, may really be a small polaron, which this model doesn't describe. None of these numbers for the holes counts as a value, since in r²SCAN another valley at a point near k = (0, 0.5, 0), or a flat stretch of the band, lies within 0.05 eV of their edge, and the model leaves that out.", "The remaining notes are on the crystal's structure and ground state.", "Without spin–orbit coupling, a wide gap in r²SCAN of an oxide of Bi is typically within about 10% of the measured edge of absorption."]}, "run_times": {"this_property": ["r²SCAN DFPT Γ-point phonons, permittivity and Born charges with their ground state (18 atoms, 72 k-points, further k-points of its own for the field's response): 7 s on one H100 GPU.", "r²SCAN single point with band energies (18 atoms, 45 k-points, bands at 189 k-points): 17 s on 16 vCPUs (AMD EPYC).", "r²SCAN single point with band energies (18 atoms, 45 k-points, bands at 393 k-points): 4 s on one H100 GPU.", "r²SCAN single point with band energies, 7 runs (18 atoms, 45 k-points): from 17 s (bands at 22 k-points) to 2.0 min (bands at 37 k-points) on 4 vCPUs, summing to 4.6 min.", "Together these used 23 vCPU-minutes and 11 s of an H100."]}}